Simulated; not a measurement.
{"formula": "La3Zn2Ge2", "space_group": "Immm", "property": "relaxed structure and formation energy", "method": {"name": "r²SCAN", "program": "dft", "known_error": "On alloys and other crystals with few anions or none in our tests, it missed measured formation enthalpies by 0.05 eV per atom and volumes by 1.5% on average. Its competing phases and elements may have used any of our builds. Put on one zero, their energies agreed within 0.13 meV per atom in nine of ten, but about one magnetic run in fifty ended in another state."}, "notes": ["A learned potential took the relaxation's first steps, and DFT finished it. No distortion of lower symmetry was looked for, except any that an order of spins or orbitals brings, so the crystal may be unstable against one.", "The hull is built from a list of measured and predicted phases of these elements, in the same method. Most of those were relaxed by a learned potential and then loosely by DFT, which in a few left the potential's cell as it was.", "The states at the Fermi level are averaged over about 0.1 eV.", "A label such as La1 counts that element's sites, in the structure's order.", "The formation energy is relative to double hcp La, hcp Zn and diamond Ge.", "Our list of phases has no other structure of this formula, so none was compared."], "caution": "Some of these results are doubtful; see the notes after them.", "values": {"formation_energy_eV_per_atom": -0.762, "energy_above_hull_meV_per_atom": 8, "cohesive_energy_eV_per_atom": 3.98, "band_gap_eV": 0.0, "states_at_fermi_level_per_eV_per_atom": 0.43, "unenhanced_sommerfeld_coefficient_mJ_per_K2_per_mol_of_atoms": 1.01, "density_g_per_cm3": 6.44, "volume_Å3_per_atom": 25.51, "magnetic_order": "antiferromagnetic", "kind_of_order_is_decided_in_this_method": true, "net_moment_μB_per_formula_unit": 0.0, "dimensions_of_bonding": 3, "is_polar": false, "nearest_neighbours_Å": {"Zn–Zn": 2.43, "Zn–Ge": 2.55, "La–Ge": 3.2, "La–Zn": 3.21}, "neighbours": {"La1": "8 Zn at 3.31 Å and 4 Ge at 3.46 Å", "La2": "5 Ge (4 at 3.20 and 1 at 3.29 Å), 2 Zn at 3.21 Å and 4 La at 3.91 Å", "Zn": "1 Zn at 2.43 Å, 2 Ge at 2.55 Å and 6 La (2 at 3.21 and 4 at 3.31 Å)", "Ge": "2 Zn at 2.55 Å (112° apart) and 7 La (4 at 3.20, 1 at 3.29 and 2 at 3.46 Å)"}, "lowest_mixture_of_other_formulas": [{"formula": "La4Ge3", "space_group": "I-43d", "share_of_atoms": 0.545, "formation_energy_eV_per_atom": -0.974, "structure_is_by_analogy": true}, {"formula": "La2Zn5Ge", "space_group": "Cmcm", "share_of_atoms": 0.416, "formation_energy_eV_per_atom": -0.537, "structure_is_by_analogy": true}, {"formula": "LaZn2", "space_group": "Imma", "share_of_atoms": 0.039, "formation_energy_eV_per_atom": -0.4, "structure_is_from": "the Materials Project"}], "energy_above_that_mixture_meV_per_atom": 8}, "structure": {"cell": {"a": 4.229, "b": 4.463, "c": 18.922}, "sites": [["La", "2a", 0, 0, 0], ["La", "4j", 0.5, 0, 0.1861], ["Zn", "4i", 0, 0, 0.4357], ["Ge", "4j", 0.5, 0, 0.3601]], "relaxed_in": "r²SCAN", "before_relaxation": {"source": "a calculated one from the Alexandria database", "space_group": "Immm", "cell": {"a": 4.26, "b": 4.45, "c": 18.896}, "sites": [["La", "2a", 0, 0, 0], ["La", "4j", 0.5, 0, 0.1855], ["Zn", "4i", 0, 0, 0.4352], ["Ge", "4j", 0.5, 0, 0.3587]]}}, "notes_on_the_results": {"notes": ["The relaxed crystal is itself among the listed phases, one from Alexandria.", "Only some starts reach its moments, and DFT often gives such a metal moments that the real one lacks, so this one's may not be real."]}, "run_times": {"relaxation_and_ground_state": ["The learned potential PET-MAD, first guess at the structure, which DFT may not use (7 atoms): 16 s on 4 vCPUs (AMD EPYC).", "r²SCAN single point, 8 runs (7 atoms): from 11 s (240 k-points, light settings) to 84 s (240 k-points, spin-polarised, light settings) on 4 vCPUs (AMD EPYC), summing to 3.4 min.", "r²SCAN single point, 10 runs (spin-polarised): from 13 s (14 atoms, 96 k-points, light settings) to 36 s (14 atoms, 256 k-points) on 16 vCPUs (AMD EPYC), summing to 3.5 min.", "r²SCAN relaxation, 2 runs (spin-polarised, 5 steps): 17 s (7 atoms, 200 k-points) and 29 s (14 atoms, 100 k-points) on 16 vCPUs (AMD EPYC).", "r²SCAN relaxation (7 atoms, 200 k-points, 5 steps): 21 s on 4 vCPUs (AMD EPYC).", "r²SCAN single point with band energies (14 atoms, 256 k-points, bands at 156 k-points, spin-polarised): 60 s on 16 vCPUs (AMD EPYC).", "Together these used 1.7 vCPU-hours."]}}